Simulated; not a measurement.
{"formula": "SmTiO3Cl", "space_group": "C2/m", "property": "surface energy and band edges", "of": {"face": "(1 0 0)", "termination": "O, with TiCl at 0.37 Å beneath it as cut"}, "method": {"name": "r²SCAN on a slab, with HSE06 for the band edges that are marked so", "program": "our DFT code", "known_error": "In our tests on ten faces, ionisation energies were on average 0.4 eV off in HSE06 and 0.8 in r²SCAN, and up to 1.1 and 1.7 too low (MgO), and seven faces' affinities 0.3 and 0.4 eV off on average, and up to 0.9 and 1.2; the surface energy is untested."}, "notes": ["The band edges are the crystal's own, and leave out the face's states in the gap.", "The cut breaks 5.0 Sm–Cl (3.11 Å) and 5.0 Ti–O (1.84 Å) bonds per nm², for the two new faces together.", "The band edges leave out the 4f levels of Sm, which may really lie in the gap and set the ionisation energy or the affinity.", "The slab is bare and stoichiometric. A learned potential (PET-OMat) chose its cut and starting positions, from which r²SCAN relaxed it, with its middle held. A reconstruction may have been missed.", "The remaining notes are on the crystal's structure and ground state.", "Sm is calculated as trivalent, with its 4f electrons held in the core, so their moment and levels are left out. Its PAW file is pslibrary's, regenerated with an added f projector that was set by agreement with VASP.", "Sm's empty 4f level may really lie below the conduction band, and narrow the gap.", "The gap in r²SCAN is usually too narrow, unless a real 4f level lies inside it."], "structure": {"cell": {"a": 9.767, "b": 3.945, "c": 10.098, "beta": 106.68}, "sites": [["Sm", "4i", 0.22, 0, 0.2055], ["Ti", "4i", 0.3794, 0, 0.5659], ["O", "4i", 0.1682, 0, 0.4385], ["O", "4i", 0.3519, 0, 0.7408], ["O", "4i", 0.4235, 0, 0.3793], ["Cl", "4i", 0.1124, 0, 0.9033]], "relaxed_in": "r²SCAN", "starting_structure": "a measured one from the Crystallography Open Database", "slab": {"atoms": 60, "thickness_A": 23.4, "surface_cell": {"a": 3.95, "b": 10.1, "gamma": 90.0}}}, "values": {"surface_energy_J_per_m2": 0.59, "ionisation_energy_eV": 7.89, "electron_affinity_eV": 4.13, "ionisation_energy_hse06_eV": 8.57, "electron_affinity_hse06_eV": 3.59, "gap_at_face_eV": 3.63, "empty_surface_states_below_conduction_bottom_eV": 0.13, "tensile_surface_stress_averaged_over_directions_N_per_m": 1.2, "outer_atoms_move_out_from_slab_middle_A": {"O": 0.11}}, "ground_state": {"method": "r²SCAN", "program": "our DFT code", "energy_above_hull_meV_per_atom": 0, "magnetic_order_without_4f_moments": "none"}, "run_times": {"this_property": ["The learned potential PET-OMat, first guess at the structure, which DFT may not use (12 atoms): 9 s on 4 vCPUs (Intel Xeon).", "The learned potential PET-OMat, screening and relaxations of candidate slabs, 3 runs (at most 128 atoms): from 55 s (1 face) to 4.2 min (14 faces) on 16 vCPUs (AMD EPYC), summing to 6.9 min.", "Our DFT code, r²SCAN relaxation in a fixed cell (24 atoms, 25 k-points, cell with vacuum, 5 steps): 22 s on 4 vCPUs (Intel Xeon 6975P-C).", "Our DFT code, r²SCAN relaxation in a fixed cell, 5 runs (cell with vacuum): from 17 s (36 atoms, 25 k-points, 2 steps) to 46 s (108 atoms, 4 k-points, 7 steps) on 16 vCPUs (AMD EPYC), summing to 2.6 min.", "Our DFT code, r²SCAN single point, 6 runs: from 9 s (12 atoms, 72 k-points) to 32 s (36 atoms, 8 k-points, cell with vacuum) on 4 vCPUs (AMD EPYC), summing to 1.7 min.", "Our DFT code, r²SCAN single point, 6 runs (cell with vacuum): from 16 s (36 atoms, 36 k-points) to 36 s (108 atoms, 6 k-points) on 16 vCPUs (AMD EPYC), summing to 2.4 min.", "Our DFT code, r²SCAN single point with band energies, 3 runs (cell with vacuum): from 32 s (36 atoms, 36 k-points, bands at 43 k-points) to 70 s (108 atoms, 6 k-points, bands at 14 k-points) on 16 vCPUs (AMD EPYC), summing to 2.4 min.", "Our DFT code, r²SCAN single point with band energies, 2 runs (12 atoms, bands at 1 k-point): 6 s (30 k-points) and 8 s (54 k-points) on 4 vCPUs (AMD EPYC).", "Our DFT code, HSE06 single point with band energies (12 atoms, 30 k-points, bands at 4 k-points): 66 s on 16 vCPUs (AMD EPYC).", "Our DFT code, HSE06 single point, 3 runs (cell with vacuum): from 4.0 min (24 atoms, 16 k-points) to 91 min (72 atoms, 4 k-points) on 16 vCPUs (AMD EPYC), summing to 1.9 h.", "Together these used 35 vCPU-hours.", "These runs were for 3 cuts of its faces together."]}}